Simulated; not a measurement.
{"formula": "La4GeBi", "space_group": "P2_1/m", "property": "electric field gradients and quadrupole couplings", "method": {"name": "r²SCAN", "program": "dft", "known_error": "These runs use the DFT code's usual PAW data, as the ground state did."}, "notes": ["Spin–orbit coupling is left out, which can move the gradients at and beside Bi. In our tests it moved some heavy elements' by next to nothing, and Bi's in Bi₂Se₃ by over half.", "At La1, La2, La3 and Ge, a coarser mesh of k-points may change the gradient by up to a quarter, or by 0.04 × 10²¹ V/m² where it is small.", "The gradients are those of the magnetic state, whose order, uneven filling of the orbitals or slight distortion can give a site a gradient or an asymmetry that the structure's symmetry forbids. Where it makes a site's atoms differ, the largest is given. An NQR line leaves out the hyperfine field of that order, which would split it.", "The remaining notes are on the crystal's structure and ground state.", "r²SCAN can give a metal moments that are too large, or that the real one lacks, and can choose the wrong order."], "caution": "Some of these results are doubtful; see the notes after them.", "structure": {"cell": {"a": 6.15, "b": 7.019, "c": 9.194, "beta": 103.07}, "sites": [["La", "2e", 0.1554, 0.25, 0.0453], ["La", "2e", 0.7937, 0.25, 0.6436], ["La", "4f", 0.3173, 0.5283, 0.7456], ["Ge", "2e", 0.6456, 0.25, 0.9481], ["Bi", "2e", 0.2251, 0.25, 0.4191]], "relaxed_in": "r²SCAN", "starting_structure": "a calculated one from the Alexandria database"}, "values": {"sites": {"La1": {"Vzz_1e21_V_per_m2": -10.0, "asymmetry": 0.59, "isotope": "139La", "quadrupole_coupling_size_MHz": 49.8, "highest_NQR_line_MHz": 10.3}, "La2": {"Vzz_1e21_V_per_m2": -7.18, "asymmetry": 0.24, "isotope": "139La", "quadrupole_coupling_size_MHz": 35.8, "highest_NQR_line_MHz": 7.62}, "La3": {"Vzz_1e21_V_per_m2": 12.9, "asymmetry": 0.56, "isotope": "139La", "quadrupole_coupling_size_MHz": 64.2, "highest_NQR_line_MHz": 13.3}, "Ge": {"Vzz_1e21_V_per_m2": 4.8, "asymmetry": 0.98, "isotope": "73Ge", "quadrupole_coupling_size_MHz": 22.7, "highest_NQR_line_MHz": 3.48}, "Bi": {"Vzz_1e21_V_per_m2": 21.6, "asymmetry": 0.24, "Vzz_axis": "at 76° to its shortest bond (to La)", "isotope": "209Bi", "quadrupole_coupling_size_MHz": 221, "highest_NQR_line_MHz": 36.6}}}, "ground_state": {"method": "r²SCAN", "program": "dft", "energy_above_hull_meV_per_atom": 93, "magnetic_order": "antiferromagnetic"}, "notes_on_the_results": {"notes": ["The gradients are for atoms at rest. Vzz is the tensor's principal value of largest size. A coupling is the size of eQVzz/h, for the isotope's tabulated quadrupole moment Q (Stone, IAEA, INDC(NDS)-0833, 2021, and for Bi arXiv:2503.19488). A site's number counts its element's sites in the structure's order.", "Where the asymmetry is near 1, Vzz's sign and axis say little.", "The remaining notes are on the crystal's structure and ground state.", "Started from a learned potential's guess instead, DFT relaxes the crystal into another form, with space group P2_1/m and 33.74 Å³ per atom, which is 24 meV per atom lower, and which the energy above the hull doesn't count.", "Against the structure on which the magnetic orders were first compared, the lowest one's relaxation strains the crystal by up to 1.6% and shifts atoms by up to 0.07 Å."]}, "run_times": {"this_property": ["r²SCAN single point with electric field gradients (12 atoms, 567 k-points, spin-polarised): 10 min on 16 vCPUs (Intel Xeon).", "r²SCAN single point with electric field gradients on a coarser k-mesh as a check (12 atoms, 240 k-points, spin-polarised): 5.3 min on 16 vCPUs (Intel Xeon).", "Together these used 4.1 vCPU-hours."]}}